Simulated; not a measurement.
{"material": "BaSn₀.₂₅Ti₀.₇₅O₃/KTaO₃ on DyScO₃(001)", "family": "junctions of perovskite oxides", "design": {"substrate": "DyScO3", "face": "001", "first": "BaSn0.25Ti0.75O3", "second": "KTaO3"}, "junction": "BaSn₀.₂₅Ti₀.₇₅O₃/KTaO₃ on DyScO₃(001)", "structure": "perovskite", "substrate": "DyScO₃", "face": "(001)", "method": {"program": "dft", "version": "0.2.0 for most permittivities and relaxations of superlattices", "settings": "PAW at 520 eV. Each layer is relaxed in r²SCAN as a strained bulk crystal. Its band edges are those of a dielectric-dependent hybrid, which is PBE0 with its share of exact exchange set once to the inverse of the layer's electronic permittivity in r²SCAN. r²SCAN adds the shifts from a finer k-mesh and from spin–orbit coupling. The potentials at the atoms of an r²SCAN superlattice line up the two layers, whose middles are held while the interfaces relax, and the barriers are the mean of its two interfaces'."}, "check_against_measurements": {"summary": "The barrier for holes was compared with five measured junctions (Schafranek et al., 2011; Treske et al., 2015; Baniecki et al., 2017; Kim et al., 2019; Hoffmann et al., 2026), which are too few for a verdict. Two of the five are photoemission values that their authors think 0.3 and 0.4 eV too small, and two more junctions were left out since laboratories disagree. Its mean error was 0.58 eV in a value, more than the measured values' mean size of 0.34 eV, and 0.43 eV in a change between two junctions, which beats predicting no change (0.73 eV) only through one of the five. Two barriers calculated as 1.1 eV were measured as 0.16 and 0.30 eV, and one calculated as −0.54 eV as 0.15 eV. HSE06, which hadn't been chosen beforehand, did better on the same five, with 0.37 eV in a value and 0.16 eV in a change. The barrier for electrons did worse than predicting no change, with a mean error of 1.2 eV on six junctions, whose values were derived from valence offsets and gaps, or from tunnelling fits that their authors call underestimates (Kim et al., 2017 and 2019; Cho et al., 2021). Alloys and the gaps are unchecked.", "properties": {"barrier for holes": {"bar": "missed, with too few cases, an error in a change of 0.43 eV, against a bar of 0.35 and 0.73 for predicting no change, and an error in a value of 0.58 eV, against a bar of 0.17", "least_change_taken_as_resolved": "0.75 eV"}}, "failed": {"barrier for electrons": "an error in a change of 0.83 eV, against a bar of 0.13 and 0.27 for predicting no change"}}, "warnings": "An alloy is one small ordered cell, the interfaces are undoped, and the atoms don't vibrate. Whether a layer could be grown, or would relax its strain, separate or take another structure, is untested. Each bulk layer keeps a centre of inversion, so a ferroelectric is calculated unpolarised. The superlattice's free planes can polarise. In five junctions with a titanate, barring their moves in the plane changed the r²SCAN line-up by up to 0.05 eV. Relaxed in the DFT code's r²SCAN, eleven alloys' lattice constants lay from 0.1% below to 0.8% above the interpolated ones, so an alloy's strains can be out by that much. Two B cations in equal amounts are in rock-salt order, whose gap may be far from a random alloy's. The layers share an AO plane at one interface and a BO₂ plane at the other, and the barriers are the mean of the two. Those planes leave no charge even where the cations' valences differ, so any electron gas is left out.", "definitions": "The barrier for electrons is the second layer's conduction edge less the first's, and that for holes is the first's valence edge less the second's. Of the four methods, the last is the result, and the only one that the check against measurements speaks of. The substrate only sets the lattice in the plane. Strain is positive under tension, against a lattice that in an alloy is interpolated linearly between calculated ones.", "barriers_from_the_first_layer_into_the_second_eV": {"r²SCAN": {"electrons": 0.337, "holes": 0.024}, "HSE06": {"electrons": 0.259, "holes": -0.013}, "dielectric-dependent hybrid": {"electrons": 0.334, "holes": 0.093}, "that hybrid with spin–orbit coupling": {"electrons": 0.189, "holes": 0.092}}, "calculated_alignment": "between straddling and staggered, as one barrier is under 0.1 eV", "layers": [{"material": "BaSn₀.₂₅Ti₀.₇₅O₃", "is_an_ordered_model_of_an_alloy": true, "strains_along_the_cell_vectors_in_the_plane_percent": [-2.28, -2.28], "principal_strains_in_the_plane_percent": [-2.28, -2.28], "strain_along_the_growth_percent": 1.76, "mean_bonds_A": {"Sn–O": 2.049, "Ti–O": 1.977}, "mean_B_O_B_angles_degrees": {"in the plane": 180.0, "across the plane": 180.0}, "electronic_permittivity_r2scan": 5.35, "share_of_exact_exchange": 0.187, "orbitals_of_the_edges_r2scan": {"valence": {"O 2p": 1.0}, "conduction": {"Ti 3d": 1.0}}, "gap_eV": {"r²SCAN": 2.302, "HSE06": 3.373, "dielectric-dependent hybrid": 3.544, "that hybrid with spin–orbit coupling": 3.543}, "structure_before_relaxing_A": {"symbols": ["O", "O", "O", "O", "O", "O", "O", "O", "O", "O", "O", "O", "Sn", "Ti", "Ti", "Ti", "Ba", "Ba", "Ba", "Ba"], "cell": [[5.567, 0.0, 0.0], [0.0, 5.567, 0.0], [0.0, 0.0, 8.169366]], "positions": [[1.252575, 1.530925, -0.204228], [4.036075, 1.252575, 0.204228], [1.530925, 4.314425, -0.204228], [4.314425, 4.036075, 0.204228], [0.278358, 0.0, 2.042342], [2.505142, 2.7835, 2.042342], [1.252575, 1.530925, 4.288912], [4.036075, 1.252575, 3.880455], [1.530925, 4.314425, 4.288912], [4.314425, 4.036075, 3.880455], [-0.278358, 0.0, 6.127025], [3.061858, 2.7835, 6.127025], [0.0, 0.0, 0.0], [2.7835, 2.7835, 0.0], [0.0, 0.0, 4.084683], [2.7835, 2.7835, 4.084683], [2.7835, 0.0, 2.042342], [0.0, 2.7835, 2.042342], [2.7835, 0.0, 6.127025], [0.0, 2.7835, 6.127025]]}, "structure_after_relaxing_A": {"symbols": ["O", "O", "O", "O", "O", "O", "O", "O", "O", "O", "O", "O", "Sn", "Ti", "Ti", "Ti", "Ba", "Ba", "Ba", "Ba"], "cell": [[5.567, 0.0, 0.0], [0.0, 5.567, 0.0], [-3.7e-05, -5.7e-05, 8.198604]], "positions": [[1.427399, 1.427857, 8.198608], [4.139083, 1.427432, 1e-06], [1.42788, 4.139511, 8.198602], [4.139563, 4.139086, -4e-06], [-1e-06, -4.1e-05, 2.109397], [2.783462, 2.783464, 2.075606], [1.391847, 1.39173, 4.09932], [4.175227, 1.391842, 4.099285], [1.391736, 4.175101, 4.099318], [4.175116, 4.175213, 4.099284], [5.566964, -1.6e-05, 6.089207], [2.783501, 2.783479, 6.122998], [0.0, 0.0, -0.0], [2.7835, 2.7835, -0.0], [-1.9e-05, -2.8e-05, 4.099302], [2.783481, 2.783472, 4.099302], [2.783485, -1.8e-05, 2.082301], [-1.4e-05, 2.783474, 2.082292], [2.783477, -3.9e-05, 6.116303], [-2.3e-05, 2.783469, 6.116312]]}}, {"material": "KTaO₃", "is_an_ordered_model_of_an_alloy": false, "strains_along_the_cell_vectors_in_the_plane_percent": [-1.35, -1.35], "principal_strains_in_the_plane_percent": [-1.35, -1.35], "strain_along_the_growth_percent": 0.5, "mean_bonds_A": {"Ta–O": 1.98}, "mean_B_O_B_angles_degrees": {"in the plane": 179.9, "across the plane": 180.0}, "electronic_permittivity_r2scan": 4.88, "share_of_exact_exchange": 0.205, "orbitals_of_the_edges_r2scan": {"valence": {"O 2p": 1.0}, "conduction": {"Ta 5d": 1.0}}, "gap_eV": {"r²SCAN": 2.662, "HSE06": 3.62, "dielectric-dependent hybrid": 3.97, "that hybrid with spin–orbit coupling": 3.824}, "structure_before_relaxing_A": {"symbols": ["O", "O", "O", "O", "O", "O", "O", "O", "O", "O", "O", "O", "Ta", "Ta", "Ta", "Ta", "K", "K", "K", "K"], "cell": [[5.567, 0.0, 0.0], [0.0, 5.567, 0.0], [0.0, 0.0, 8.045188]], "positions": [[1.252575, 1.530925, -0.20114], [4.036075, 1.252575, 0.20114], [1.530925, 4.314425, -0.20114], [4.314425, 4.036075, 0.20114], [0.278336, 0.0, 2.011297], [2.505164, 2.7835, 2.011297], [1.252575, 1.530925, 4.223734], [4.036075, 1.252575, 3.821454], [1.530925, 4.314425, 4.223734], [4.314425, 4.036075, 3.821454], [-0.278336, 0.0, 6.033891], [3.061836, 2.7835, 6.033891], [0.0, 0.0, 0.0], [2.7835, 2.7835, 0.0], [0.0, 0.0, 4.022594], [2.7835, 2.7835, 4.022594], [2.7835, 0.0, 2.011297], [0.0, 2.7835, 2.011297], [2.7835, 0.0, 6.033891], [0.0, 2.7835, 6.033891]]}, "structure_after_relaxing_A": {"symbols": ["O", "O", "O", "O", "O", "O", "O", "O", "O", "O", "O", "O", "Ta", "Ta", "Ta", "Ta", "K", "K", "K", "K"], "cell": [[5.567, 0.0, 0.0], [0.0, 5.567, 0.0], [0.0, 0.0, 8.019799]], "positions": [[1.390608, 1.39288, 8.0192], [4.174108, 1.39062, 0.000599], [1.392892, 4.17638, 8.0192], [4.176392, 4.17412, 0.000599], [0.000691, 0.000161, 2.00495], [2.782809, 2.783661, 2.00495], [1.390608, 1.39288, 4.010499], [4.174108, 1.39062, 4.0093], [1.392892, 4.17638, 4.010499], [4.176392, 4.17412, 4.0093], [5.566309, -0.000161, 6.014849], [2.784191, 2.783339, 6.014849], [0.0, -0.0, 0.0], [2.7835, 2.7835, 0.0], [0.0, -0.0, 4.009899], [2.7835, 2.7835, 4.009899], [2.783471, -7e-06, 2.00495], [2.9e-05, 2.783493, 2.00495], [2.783529, 7e-06, 6.014849], [-2.9e-05, 2.783507, 6.014849]]}}], "superlattice": {"thicknesses_A": {"BaSn₀.₂₅Ti₀.₇₅O₃": 22.5, "KTaO₃": 26.1}, "atoms_held": [1, 3, 6, 8, 11, 14, 17, 20, 23, 26, 29, 31, 34, 36, 39, 42, 45, 48, 51, 53, 56, 59, 63, 66, 70, 73, 76, 79, 82, 85, 89, 92, 95, 98, 102, 105, 108, 111, 115, 118], "structure_before_relaxing_A": {"symbols": ["O", "O", "O", "O", "O", "O", "O", "O", "O", "O", "O", "O", "O", "O", "O", "O", "O", "O", "O", "O", "O", "O", "O", "O", "O", "O", "O", "O", "O", "O", "O", "O", "O", "Sn", "Sn", "Sn", "Ti", "Ti", "Ti", "Ti", "Ti", "Ti", "Ti", "Ti", "Ba", "Ba", "Ba", "Ba", "Ba", "Ba", "Ba", "Ba", "Ba", "Ba", "Ba", "O", "O", "O", "O", "O", "O", "O", "O", "O", "O", "O", "O", "O", "O", "O", "O", "O", "O", "O", "O", "O", "O", "O", "O", "O", "O", "O", "O", "O", "O", "O", "O", "O", "O", "O", "O", "O", "O", "O", "Ta", "Ta", "Ta", "Ta", "Ta", "Ta", "Ta", "Ta", "Ta", "Ta", "Ta", "Ta", "Ta", "K", "K", "K", "K", "K", "K", "K", "K", "K", "K", "K", "K", "K"], "cell": [[5.567, 0.0, 0.0], [0.0, 5.567, 0.0], [-0.000102, -0.000157, 48.610508]], "positions": [[1.427436, 1.427914, 4e-06], [1.427399, 1.427857, 8.198608], [1.427362, 1.4278, 16.397212], [4.139046, 1.427375, 8.198605], [4.139009, 1.427318, 16.397209], [1.427917, 4.139568, -2e-06], [1.42788, 4.139511, 8.198602], [1.427843, 4.139454, 16.397206], [4.139526, 4.139029, 8.1986], [4.139489, 4.138972, 16.397204], [-1e-06, 5.566959, 2.109397], [5.566962, 5.566902, 10.308001], [5.566925, 5.566845, 18.506605], [2.783462, 2.783464, 2.075606], [2.783425, 2.783407, 10.27421], [2.783388, 2.78335, 18.472814], [1.391847, 1.39173, 4.09932], [1.39181, 1.391673, 12.297924], [1.391773, 1.391616, 20.496528], [4.175227, 1.391842, 4.099285], [4.17519, 1.391785, 12.297889], [4.175153, 1.391728, 20.496493], [1.391736, 4.175101, 4.099318], [1.391699, 4.175044, 12.297922], [1.391662, 4.174987, 20.496526], [4.175116, 4.175213, 4.099284], [4.175079, 4.175156, 12.297888], [4.175042, 4.175099, 20.496492], [5.566964, -1.6e-05, 6.089207], [5.566927, 5.566927, 14.287811], [2.783501, 2.783479, 6.122998], [2.783464, 2.783422, 14.321602], [2.783427, 2.783365, 22.520206], [0.0, -0.0, 0.0], [5.566963, 5.566943, 8.198604], [5.566926, 5.566886, 16.397208], [2.783463, 2.783443, 8.198604], [2.783426, 2.783386, 16.397208], [5.566981, 5.566972, 4.099302], [5.566944, 5.566915, 12.297906], [5.566907, 5.566858, 20.49651], [2.783481, 2.783472, 4.099302], [2.783444, 2.783415, 12.297906], [2.783407, 2.783358, 20.49651], [2.783485, 5.566982, 2.082301], [2.783448, 5.566925, 10.280905], [2.783411, 5.566868, 18.479509], [5.566986, 2.783474, 2.082292], [5.566949, 2.783417, 10.280896], [5.566912, 2.78336, 18.4795], [2.783477, 5.566961, 6.116303], [2.78344, 5.566904, 14.314907], [5.566977, 2.783469, 6.116312], [5.56694, 2.783412, 14.314916], [5.566903, 2.783355, 22.51352], [1.390506, 1.392723, 24.550512], [1.390506, 1.392723, 32.570311], [1.390506, 1.392723, 40.59011], [4.174006, 1.390463, 24.55171], [4.174006, 1.390463, 32.571509], [4.174006, 1.390463, 40.591308], [4.174108, 1.39062, 0.000599], [1.39279, 4.176223, 24.550512], [1.39279, 4.176223, 32.570311], [1.39279, 4.176223, 40.59011], [4.17629, 4.173963, 24.55171], [4.17629, 4.173963, 32.571509], [4.17629, 4.173963, 40.591308], [4.176392, 4.17412, 0.000599], [0.000589, 4e-06, 26.556061], [0.000589, 4e-06, 34.57586], [0.000589, 4e-06, 42.595659], [2.782707, 2.783504, 26.556061], [2.782707, 2.783504, 34.57586], [2.782707, 2.783504, 42.595659], [1.390506, 1.392723, 28.56161], [1.390506, 1.392723, 36.581409], [1.390506, 1.392723, 44.601208], [4.174006, 1.390463, 28.560411], [4.174006, 1.390463, 36.58021], [4.174006, 1.390463, 44.600009], [1.39279, 4.176223, 28.56161], [1.39279, 4.176223, 36.581409], [1.39279, 4.176223, 44.601208], [4.17629, 4.173963, 28.560411], [4.17629, 4.173963, 36.58021], [4.17629, 4.173963, 44.600009], [5.566207, 5.566682, 22.546161], [5.566207, 5.566682, 30.56596], [5.566207, 5.566682, 38.585759], [5.566207, 5.566682, 46.605558], [2.784089, 2.783182, 30.56596], [2.784089, 2.783182, 38.585759], [2.784089, 2.783182, 46.605558], [5.566898, 5.566843, 24.551111], [5.566898, 5.566843, 32.57091], [5.566898, 5.566843, 40.590709], [2.783398, 2.783343, 24.551111], [2.783398, 2.783343, 32.57091], [2.783398, 2.783343, 40.590709], [2.7835, 2.7835, 0.0], [5.566898, 5.566843, 28.56101], [5.566898, 5.566843, 36.580809], [5.566898, 5.566843, 44.600608], [2.783398, 2.783343, 28.56101], [2.783398, 2.783343, 36.580809], [2.783398, 2.783343, 44.600608], [2.783369, 5.566836, 26.556061], [2.783369, 5.566836, 34.57586], [2.783369, 5.566836, 42.595659], [5.566927, 2.783336, 26.556061], [-7.3e-05, 2.783336, 34.57586], [-7.3e-05, 2.783336, 42.595659], [2.783427, 5.56685, 22.546161], [2.783427, 5.56685, 30.56596], [2.783427, 5.56685, 38.585759], [2.783427, -0.00015, 46.605558], [5.566869, 2.78335, 30.56596], [5.566869, 2.78335, 38.585759], [5.566869, 2.78335, 46.605558]]}, "structure_after_relaxing_A": {"symbols": ["O", "O", "O", "O", "O", "O", "O", "O", "O", "O", "O", "O", "O", "O", "O", "O", "O", "O", "O", "O", "O", "O", "O", "O", "O", "O", "O", "O", "O", "O", "O", "O", "O", "Sn", "Sn", "Sn", "Ti", "Ti", "Ti", "Ti", "Ti", "Ti", "Ti", "Ti", "Ba", "Ba", "Ba", "Ba", "Ba", "Ba", "Ba", "Ba", "Ba", "Ba", "Ba", "O", "O", "O", "O", "O", "O", "O", "O", "O", "O", "O", "O", "O", "O", "O", "O", "O", "O", "O", "O", "O", "O", "O", "O", "O", "O", "O", "O", "O", "O", "O", "O", "O", "O", "O", "O", "O", "O", "O", "Ta", "Ta", "Ta", "Ta", "Ta", "Ta", "Ta", "Ta", "Ta", "Ta", "Ta", "Ta", "Ta", "K", "K", "K", "K", "K", "K", "K", "K", "K", "K", "K", "K", "K"], "cell": [[5.567, 0.0, 0.0], [0.0, 5.567, 0.0], [-0.000102, -0.000157, 48.610508]], "positions": [[1.41708, 1.412348, 0.078825], [1.427399, 1.427857, 8.198608], [1.430623, 1.43006, 16.387815], [4.139046, 1.427375, 8.198605], [4.136152, 1.430015, 16.387828], [1.412751, 4.150156, 48.689272], [1.42788, 4.139511, 8.198602], [1.430661, 4.136779, 16.3878], [4.139526, 4.139029, 8.1986], [4.136216, 4.136727, 16.387837], [0.000369, 5.566935, 2.143884], [5.566962, 5.566902, 10.308001], [5.566879, 5.566867, 18.499689], [2.783983, 2.7835, 2.099068], [2.783425, 2.783407, 10.27421], [2.783333, 2.783388, 18.496687], [1.389553, 1.399016, 4.123388], [1.39181, 1.391673, 12.297924], [1.381488, 1.400537, 20.487558], [4.168422, 1.389074, 4.123472], [4.17519, 1.391785, 12.297889], [4.184602, 1.400112, 20.48753], [1.399535, 4.177879, 4.123424], [1.391699, 4.175044, 12.297922], [1.38194, 4.166695, 20.487534], [4.178373, 4.167909, 4.123501], [4.175079, 4.175156, 12.297888], [4.185013, 4.166254, 20.487525], [5.567244, -4.8e-05, 6.103075], [5.566927, 5.566927, 14.287811], [2.783694, 2.783446, 6.139257], [2.783464, 2.783422, 14.321602], [2.783249, 2.783477, 22.575233], [0.000434, -4.3e-05, -0.015686], [5.566963, 5.566943, 8.198604], [5.566913, 5.566902, 16.409546], [2.783463, 2.783443, 8.198604], [2.783417, 2.783407, 16.347587], [5.567208, 5.566979, 4.10306], [5.566944, 5.566915, 12.297906], [5.566838, 5.566948, 20.520326], [2.783746, 2.783489, 4.131333], [2.783444, 2.783415, 12.297906], [2.783321, 2.783461, 20.427153], [2.783913, 5.566967, 2.128348], [2.783448, 5.566925, 10.280905], [2.78335, 5.566901, 18.509974], [5.567366, 2.783455, 2.128352], [5.566949, 2.783417, 10.280896], [5.566853, 2.783411, 18.480021], [2.783684, 5.566964, 6.129209], [2.78344, 5.566904, 14.314907], [5.567195, 2.783462, 6.129211], [5.56694, 2.783412, 14.314916], [5.566769, 2.783433, 22.426304], [1.381251, 1.398267, 24.545789], [1.390506, 1.392723, 32.570311], [1.393345, 1.393072, 40.584447], [4.186959, 1.400072, 24.545868], [4.174006, 1.390463, 32.571509], [4.173881, 1.39306, 40.584936], [4.154971, 1.416597, 0.078834], [1.379464, 4.166849, 24.545798], [1.39279, 4.176223, 32.570311], [1.393324, 4.173553, 40.584445], [4.185165, 4.168616, 24.545835], [4.17629, 4.173963, 32.571509], [4.173842, 4.173622, 40.584935], [4.150833, 4.154443, 0.078737], [-0.00019, -7e-05, 26.55355], [0.000589, 4e-06, 34.57586], [0.000504, -0.00016, 42.58088], [2.783116, 2.783443, 26.563767], [2.782707, 2.783504, 34.57586], [2.783742, 2.78336, 42.585741], [1.390883, 1.389942, 28.563155], [1.390506, 1.392723, 36.581409], [1.396217, 1.395337, 44.583024], [4.176331, 1.390502, 28.56284], [4.174006, 1.390463, 36.58021], [4.171886, 1.395695, 44.582899], [1.390312, 4.176257, 28.563154], [1.39279, 4.176223, 36.581409], [1.395939, 4.171085, 44.583063], [4.175787, 4.176789, 28.56284], [4.17629, 4.173963, 36.58021], [4.171615, 4.171283, 44.582912], [5.566695, 5.566927, 22.547516], [5.566453, 5.566867, 30.567471], [5.566207, 5.566682, 38.585759], [5.567215, 5.566877, 46.548104], [2.783781, 2.783373, 30.570113], [2.784089, 2.783182, 38.585759], [2.783982, 2.783301, 46.611], [5.566708, 5.566918, 24.556396], [5.566898, 5.566843, 32.57091], [5.566976, 5.566848, 40.594605], [2.783206, 2.78342, 24.519146], [2.783398, 2.783343, 32.57091], [2.783549, 2.783352, 40.567142], [2.783965, 2.783448, -0.051665], [5.566828, 5.566875, 28.569381], [5.566898, 5.566843, 36.580809], [5.567171, 5.566893, 44.607715], [2.783381, 2.783372, 28.549668], [2.783398, 2.783343, 36.580809], [2.783709, 2.783389, 44.550002], [2.783299, 5.566859, 26.558622], [2.783369, 5.566836, 34.57586], [2.783593, 5.566859, 42.582036], [5.566825, 2.783391, 26.572179], [5.566927, 2.783336, 34.57586], [8.7e-05, 2.783348, 42.582035], [2.783328, 5.566878, 22.435955], [2.783323, 5.56688, 30.567057], [2.783427, 5.56685, 38.585759], [2.783839, -0.000154, 46.592865], [5.566884, 2.783384, 30.567435], [5.566869, 2.78335, 38.585759], [5.567358, 2.78335, 46.592878]]}}, "run_times": ["r²SCAN relaxation of a strained layer in the DFT code, 4 runs (20 atoms): 28 to 63 s each on 16 vCPUs (Intel Xeon).", "r²SCAN bands and permittivity of a strained layer in the DFT code (20 atoms): 377 s on 16 vCPUs (AMD EPYC).", "r²SCAN, HSE06, dielectric-dependent hybrid and spin–orbit levels of a strained layer in the DFT code, 2 runs (20 atoms): 88 to 196 s each on 16 vCPUs (AMD EPYC).", "r²SCAN bands and permittivity of a strained layer in the DFT code (20 atoms): 91 s on 16 vCPUs (Intel Xeon).", "r²SCAN relaxation of the superlattice (120 atoms): 327 s on 16 vCPUs (Intel Xeon)."]}